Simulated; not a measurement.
{"formula": "BaTeS3", "space_group": "Pnma", "property": "core-level binding energy in X-ray photoemission", "of": {"line": "Te 3d5/2"}, "method": {"name": "HSE06 without the valence electrons' spin–orbit coupling, with a core electron taken out of one atom in a supercell of 40 atoms, and the valence electrons relaxed (ΔSCF)", "program": "dft", "known_error": "In our tests without moments, this calculation in HSE06 put 15 measured lines of elements past Ti too low by 0.4 to 2.8 eV, so only differences between one element's crystals should be set against measurements."}, "notes": ["The hole leaves the supercell charged. The DFT code adds 0.33 eV for its periodic images, with the electrons' permittivity of 5.8 to 6.2 that it gives in r²SCAN.", "Counted from the valence band's top, an energy tells as much of that top as of the atom's charge, and a spectrum that is counted from the Fermi level would lie higher.", "The energies are the calculation's own, with no measured line to set their scale. In the supercell, the DFT code's search for a lower state of the electrons was off. Satellites, vibrations and surfaces are left out.", "The remaining notes are on the crystal's structure and ground state.", "The gap in r²SCAN+rVV10 is typically 20 to 30% too narrow, by our tests."], "values": {"binding_energy_from_the_valence_band_top_eV": 570.88, "counted_from": "the valence band's top"}, "structure": {"cell": {"a": 7.435, "b": 6.912, "c": 10.981}, "sites": [["Ba", "4c", 0.245, 0.25, 0.0869], ["Te", "4c", 0.4767, 0.25, 0.7552], ["S", "4c", 0.1309, 0.25, 0.5556], ["S", "8d", 0.1232, 0.514, 0.8416]], "relaxed_in": "r²SCAN+rVV10", "starting_structure": "a calculated one from the Materials Project"}, "ground_state": {"method": "r²SCAN+rVV10", "program": "dft", "energy_above_hull_meV_per_atom": 0, "magnetic_order": "none"}, "notes_on_the_results": {"notes": ["The same calculation in plain r²SCAN gives 573.80 eV. Part of that difference is the core's own, and alike in all of the element's crystals."]}, "run_times": {"this_property": ["HSE06 single point (20 atoms, 8 k-points): 17 s on 16 vCPUs (AMD EPYC).", "r²SCAN DFPT permittivity and Born charges with their ground state (20 atoms, 36 k-points, further k-points of its own for the field's response): 54 s on 16 vCPUs (AMD EPYC).", "pydefect, image-charge correction: 2 s on 4 vCPUs (AMD EPYC).", "HSE06 ΔSCF core-level binding energy from a ground state and a spin-polarised core-hole run (40 atoms, 4 k-points): 7.4 min on 32 vCPUs (AMD EPYC).", "r²SCAN+rVV10 single point (20 atoms, 8 k-points): 11 s on 4 vCPUs (AMD EPYC).", "r²SCAN single point (20 atoms, 8 k-points): 9 s on 4 vCPUs (AMD EPYC).", "r²SCAN ΔSCF core-level binding energy from a ground state and a spin-polarised core-hole run (40 atoms, 4 k-points): 49 s on 16 vCPUs (AMD EPYC).", "Together these used 4.5 vCPU-hours."]}}